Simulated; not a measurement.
{"formula": "Hf2NiAu3Al2", "space_group": "P3m1", "property": "electric field gradients and quadrupole couplings", "method": {"name": "r²SCAN", "program": "our DFT code", "known_error": "These runs use's own PAW data, which differ from the ground state's."}, "notes": ["The gradients are for atoms at rest. Vzz is the tensor's principal value of largest size. A coupling is the size of eQVzz/h, for the isotope's tabulated quadrupole moment Q (Stone, IAEA, INDC(NDS)-0833, 2021). A site's number counts its element's sites in the structure's order.", "Spin–orbit coupling is left out, which can move the gradients at and beside Hf and Au. In our tests it moved some heavy elements' by next to nothing, and Bi's in Bi₂Se₃ by over half."], "values": {"sites": {"Hf1": {"Vzz_1e21_V_per_m2": -14.4, "asymmetry": 0.0, "isotope": "177Hf", "quadrupole_coupling_size_MHz": 1176, "highest_NQR_line_MHz": 252}, "Hf2": {"Vzz_1e21_V_per_m2": -14.5, "asymmetry": 0.0, "isotope": "177Hf", "quadrupole_coupling_size_MHz": 1183, "highest_NQR_line_MHz": 253}, "Ni": {"Vzz_1e21_V_per_m2": 3.26, "asymmetry": 0.0, "isotope": "61Ni", "quadrupole_coupling_size_MHz": 12.8, "highest_NQR_line_MHz": 6.38}, "Au1": {"Vzz_1e21_V_per_m2": -1.61, "asymmetry": 0.0, "Vzz_axis": "along c (towards a neighbouring Ni)", "isotope": "197Au", "quadrupole_coupling_size_MHz": 21.2, "highest_NQR_line_MHz": 10.6}, "Au2": {"Vzz_1e21_V_per_m2": 4.95, "asymmetry": 0.0, "Vzz_axis": "along c (along its bonds to Au and Hf)", "isotope": "197Au", "quadrupole_coupling_size_MHz": 65.5, "highest_NQR_line_MHz": 32.7}, "Au3": {"Vzz_1e21_V_per_m2": -2.17, "asymmetry": 0.0, "Vzz_axis": "along c (along its bonds to Au and Hf)", "isotope": "197Au", "quadrupole_coupling_size_MHz": 28.7, "highest_NQR_line_MHz": 14.3}, "Al1": {"Vzz_1e21_V_per_m2": 4.19, "asymmetry": 0.0, "isotope": "27Al", "quadrupole_coupling_size_MHz": 14.8, "highest_NQR_line_MHz": 4.45}, "Al2": {"Vzz_1e21_V_per_m2": 2.4, "asymmetry": 0.0, "isotope": "27Al", "quadrupole_coupling_size_MHz": 8.5, "highest_NQR_line_MHz": 2.55}}}, "structure": {"cell": {"a": 4.336, "c": 8.445}, "sites": [["Hf", "1a", 0, 0, 0], ["Hf", "1b", "1/3", "2/3", 0.4839], ["Ni", "1a", 0, 0, 0.3171], ["Au", "1a", 0, 0, 0.6382], ["Au", "1b", "1/3", "2/3", 0.1633], ["Au", "1b", "1/3", "2/3", 0.8337], ["Al", "1c", "2/3", "1/3", 0.2751], ["Al", "1c", "2/3", "1/3", 0.7321]], "relaxed_in": "r²SCAN", "starting_structure": "a calculated one from the Open Quantum Materials Database"}, "ground_state": {"method": "r²SCAN", "program": "our DFT code", "energy_above_hull_meV_per_atom": 60, "magnetic_order": "none"}, "notes_on_the_results": {"notes": ["By Löwdin's projections in our DFT code, Au1's d orbitals hold 9.52 electrons, and dxy + dx²−y² − (dxz + dyz)/2 − dz² is −0.01, with z along the axis of Vzz; Au2's d orbitals hold 9.47 electrons, and dxy + dx²−y² − (dxz + dyz)/2 − dz² is +0.03, with z along the axis of Vzz; Au3's d orbitals hold 9.52 electrons, and dxy + dx²−y² − (dxz + dyz)/2 − dz² is +0.01, with z along the axis of Vzz. These counts move charge from anions to cations, so they compare only between sites with like neighbours, and to about 0.03 electron. A positive imbalance makes Vzz more positive, but uneven p orbitals, which aren't counted, often outweigh it.", "The gradient at Au1, Au2 and Au3 is less sure than the known error says. Those of linear gold(I) were 11 to 38% too small, and those of square-planar gold(III) up to 1.9 mm/s off, most of all where the measured one is near zero.", "The gradient at Ni is less sure than the known error says. In our repeats of gradients over 0.3 × 10²¹ V/m² that passed our other checks, our DFT code's and VASP's sizes differed by over a quarter at 17 of 48 sites of Ni, against 4% of the sites of most other elements.", "At Hf1, Hf2, Ni, Al1 and Al2, a coarser mesh of k-points may change the gradient by up to a quarter, or by 0.04 × 10²¹ V/m² where it is small."]}, "run_times": {"this_property": ["Our DFT code, r²SCAN single point with electric field gradients (8 atoms, 3,630 k-points): 3.4 min on 4 vCPUs (Intel Xeon).", "Our DFT code, r²SCAN single point with electric field gradients on a coarser k-mesh as a check (8 atoms, 1,800 k-points): 60 s on 4 vCPUs (Intel Xeon).", "Our DFT code, r²SCAN single point (8 atoms, 882 k-points): 42 s on 4 vCPUs (AMD EPYC).", "Together these used 20 vCPU-minutes."]}}